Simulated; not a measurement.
{"material": "amorphous SiO₂/largely crystalline HfO₂ with an oxide layer of 50% In and 50% Nb, at 10.9×10¹⁴ cations/cm²", "family": "thinner and thicker dipole layers between amorphous silica and largely crystalline hafnia", "design": {"dopant": "Nb", "codopant": "In", "share": 50, "cations": 12}, "added_cations_1e14_per_cm2": {"In": 5.44, "Nb": 5.44}, "method": "Learned potentials made this structure. NEP89 quenched the two films, and PET-MAD relaxed them, and then, with every mass set to 25 u, melted the middle of the stack at 5000 K, held it at 3200 K for 4.5 ps, cooled it to 1400 K in 9 ps and then to 100 K, and relaxed it. r²SCAN at 500 eV (PAW, Γ point, dipole correction) then relaxed it for up to 12 steps, towards 0.12 eV/Å. Atoms tagged 0 stayed where the potentials put them, and those tagged 2 moved as one body. The undoped stacks' and crystalline oxides' values were calculated beforehand in the DFT code, with the same PAW files. A threshold shift is the vacuum step of a blank, which is the same stack with a layer of HfO₂, less this stack's. The blank's layer has as many cations as this one. What HSE06 adds to the blank is taken from a blank with eight. No cell was tested for whether bonds still join the silica to the hafnia.", "check_against_measurements": "At this dose the method failed its check. With La, Al and Y, mean shifts from the blank were 0.37 V off, where predicting no shift gives 0.29, though the three came out in the measured order. From the stack with no layer, which wasn't the check's zero, they were 0.20 V off. The measured values were interpolated or scaled from other doses, and the other elements and quantities are unchecked at this one. No measured shift was compared for In. No measured shift was compared for Nb.", "limits": "There is no silicon channel, gate metal or fixed charge, and the layer was put at the interface by hand. The potentials have no explicit long-range electrostatics. PET-MAD's energies favour large dipoles more than r²SCAN's do, so it probably exaggerates differences between layers. The slab's free faces can set its gap. The melt's height is fixed by an assumed volume for each oxide, which the added thickness mostly repeats.", "note": "This is one small glass. Its step scatters from glass to glass by 0.6 to 1.2 V, depending on the layer, so only the mean of many is a prediction. A state's shares are as the DFT code divides it among the atoms, and another division would give other shares.", "zero_of_the_shifts": "The blank only adds HfO₂ to HfO₂, which should shift nothing, yet its vacuum step lies 0.41 ± 0.05 V from that of the stack with no layer, for an unknown cause. So the zero of these shifts is unsure by about that much, and those from the blank were mostly more negative than the measured ones. This layer's mean shift is negative from the blank and positive from the stack with no layer, so the calculation doesn't show which way it moves a threshold.", "threshold_shift_of_all_cells_V": {"mean": -0.185, "standard_error": 0.071, "cells": 127, "mean_from_the_stack_with_no_layer": 0.226}, "r2SCAN": {"vacuum_step_hafnia_less_silica_eV": -0.658, "slab_gap_eV": 2.999, "highest_filled_state_shares": {"Si": 0.0, "O": 0.96, "Hf": 0.01, "In": 0.01, "Nb": 0.02}, "lowest_empty_state_shares": {"Si": 0.01, "O": 0.32, "Hf": 0.0, "In": 0.18, "Nb": 0.49}, "threshold_shift_V": -0.845, "largest_force_left_eV_per_angstrom": 0.114, "dopants": {"In": {"effective_coordination_number": 4.84, "oxygen_bond_angstrom": 2.125, "share_of_its_oxygens_on_Si": 0.0, "share_of_its_oxygens_on_Hf": 0.62}, "Nb": {"effective_coordination_number": 4.59, "oxygen_bond_angstrom": 1.918, "share_of_its_oxygens_on_Si": 0.07, "share_of_its_oxygens_on_Hf": 0.48}}, "Si_O_Si_bridges": 47, "oxygens_on_one_Si": 2, "O_O_bonds": 0}, "structure_from_the_learned_potentials": {"cell_angstrom": [10.5, 10.5, 31.0], "elements": "Si O O Si O O Si O O O O O O O O O O O Si Si O Si O O O O Si Si O O Si O O Si Si O Si O Si Si O O O O Si Si O O O O O O O Si Si O O O Si Si Si O O Si O O O Si O O O Si O O O O Hf O O O O Hf O O O O Hf O O O O O O Hf O Hf O O Hf O O O O Hf Hf Hf Hf Hf O Hf Hf Hf Hf O Hf Hf Hf O Hf O O O O Hf O Hf O O O O O O O O O O Hf O O Hf O Hf O O O O O In O In O O Nb O Nb O O O O O O Nb O O O In Nb O O In Nb O In O In O Nb O O O", "tags": "001001101000110110010000100110111011001001111000011011011100100101110101111211211112112222121222212212221121211121221122111221112212122211222112111111111111111111111111111111111111", "positions_angstrom": [[9.808, 4.388, 6.138], [6.827, 3.411, 7.932], [9.887, 6.186, 11.911], [0.954, 9.727, 6.585], [6.502, 7.398, 5.589], [4.914, 6.702, 10.007], [2.985, 4.494, 9.309], [2.878, 5.903, 8.494], [8.754, 7.522, 9.912], [0.759, 0.532, 5.599], [5.803, 4.938, 6.141], [9.678, 7.114, 7.593], [5.377, 5.542, 12.411], [4.496, 0.901, 11.687], [9.866, 4.404, 7.752], [3.049, 8.346, 9.392], [9.788, 1.58, 11.741], [4.779, 7.23, 7.426], [6.358, 0.833, 6.573], [8.788, 0.385, 11.293], [8.28, 4.0, 5.743], [10.03, 7.358, 6.03], [0.396, 3.266, 5.645], [7.738, 0.859, 7.472], [6.371, 4.463, 10.282], [0.888, 8.255, 5.904], [6.811, 3.658, 6.335], [10.193, 7.033, 10.566], [2.471, 9.884, 11.47], [4.859, 0.7, 7.289], [0.106, 4.508, 9.159], [3.191, 7.285, 11.836], [5.964, 2.925, 12.375], [3.263, 0.778, 7.724], [5.831, 3.399, 9.178], [3.317, 4.815, 10.884], [3.914, 7.117, 8.769], [10.159, 9.804, 7.607], [5.935, 1.573, 11.449], [6.037, 6.415, 6.784], [4.265, 3.652, 8.75], [9.638, 4.132, 15.049], [5.987, 1.951, 9.876], [1.554, 3.747, 9.166], [4.209, 6.097, 11.355], [0.844, 1.93, 6.45], [7.196, 6.24, 7.943], [6.655, 10.052, 5.592], [10.175, 5.834, 5.463], [1.99, 1.936, 11.527], [0.452, 6.034, 9.554], [2.39, 1.992, 7.013], [0.786, 8.168, 10.875], [3.044, 0.813, 10.968], [7.415, 8.677, 5.986], [9.327, 9.639, 12.231], [9.575, 4.029, 10.322], [3.165, 0.912, 9.353], [9.21, 0.554, 8.119], [8.287, 7.394, 8.361], [0.646, 2.206, 12.386], [6.299, 2.237, 5.728], [8.869, 8.301, 5.342], [2.393, 8.38, 10.898], [10.222, 1.77, 7.65], [8.008, 4.519, 12.392], [7.244, 0.657, 11.73], [6.484, 4.39, 11.894], [7.6, 8.695, 7.629], [8.966, 0.277, 9.697], [2.43, 9.941, 7.253], [9.542, 4.602, 11.865], [4.972, 3.004, 20.166], [7.74, 3.169, 20.323], [6.194, 5.438, 21.859], [6.194, 9.055, 25.647], [6.254, 4.675, 19.819], [2.681, 8.023, 21.925], [2.696, 9.058, 25.649], [9.671, 5.527, 22.025], [0.835, 5.501, 20.081], [8.063, 2.148, 18.322], [2.958, 4.409, 14.52], [4.44, 6.652, 23.644], [9.557, 8.044, 21.576], [8.094, 5.841, 19.973], [4.439, 2.655, 25.221], [9.692, 6.616, 25.606], [0.942, 9.377, 23.835], [2.692, 3.803, 25.658], [1.172, 0.419, 19.824], [6.19, 1.362, 25.591], [9.046, 4.034, 18.214], [2.693, 10.492, 24.115], [0.935, 1.407, 23.636], [6.194, 10.493, 24.118], [4.438, 1.402, 23.635], [9.599, 8.57, 17.988], [9.694, 10.497, 24.121], [9.694, 9.06, 25.653], [7.553, 8.562, 19.789], [4.443, 9.375, 23.83], [7.943, 1.406, 23.639], [4.444, 7.909, 25.225], [0.91, 1.667, 21.504], [8.145, 1.543, 21.546], [0.94, 2.655, 25.226], [2.54, 4.314, 20.113], [6.187, 3.803, 25.648], [0.837, 6.913, 21.551], [7.775, 7.107, 21.594], [9.627, 4.327, 20.288], [7.945, 7.909, 25.226], [6.044, 8.038, 21.859], [6.191, 5.243, 24.124], [2.691, 5.244, 24.131], [4.418, 6.898, 21.576], [0.739, 2.989, 19.76], [0.943, 7.911, 25.23], [9.69, 1.364, 25.596], [4.314, 5.55, 19.968], [2.65, 0.248, 21.993], [5.152, 8.659, 17.449], [9.692, 5.246, 24.132], [7.946, 6.655, 23.643], [2.64, 9.373, 20.431], [9.778, 0.277, 21.995], [6.357, 1.032, 18.476], [7.943, 4.129, 23.838], [7.947, 9.378, 23.833], [2.654, 5.467, 21.934], [2.693, 6.616, 25.602], [6.237, 0.758, 21.862], [2.688, 1.361, 25.586], [0.942, 4.13, 23.843], [6.196, 6.613, 25.596], [4.135, 6.767, 18.093], [8.624, 0.734, 19.772], [4.438, 4.126, 23.833], [7.941, 2.657, 25.225], [9.69, 3.806, 25.658], [4.365, 1.554, 21.446], [9.765, 2.855, 21.782], [0.938, 6.658, 23.648], [4.298, 3.461, 16.613], [1.96, 0.218, 17.141], [9.088, 0.304, 14.922], [10.047, 2.165, 15.625], [0.233, 3.754, 12.603], [9.701, 9.443, 19.932], [4.473, 0.85, 16.813], [4.17, 0.262, 19.898], [1.312, 1.593, 18.155], [0.455, 8.752, 14.863], [10.284, 10.071, 13.865], [1.057, 5.989, 16.046], [2.651, 2.773, 21.541], [3.586, 9.329, 14.896], [1.315, 3.005, 16.63], [3.965, 6.121, 16.213], [6.096, 6.208, 18.357], [2.302, 4.704, 16.262], [6.872, 4.835, 15.09], [6.397, 3.531, 18.08], [8.782, 6.31, 16.626], [4.918, 4.749, 14.979], [8.318, 4.526, 16.229], [0.782, 1.362, 13.814], [2.563, 8.185, 17.522], [5.852, 9.63, 19.282], [3.656, 9.621, 16.586], [2.978, 2.528, 18.708], [7.947, 7.229, 18.212], [9.994, 1.389, 17.659], [0.573, 7.807, 16.831], [2.68, 5.184, 18.176], [4.804, 2.304, 17.973], [1.029, 8.291, 20.011], [8.056, 2.484, 16.329], [4.193, 8.129, 19.845]]}, "structure_after_r2SCAN": {"cell_angstrom": [10.5, 10.5, 31.0], "elements": "Si O O Si O O Si O O O O O O O O O O O Si Si O Si O O O O Si Si O O Si O O Si Si O Si O Si Si O O O O Si Si O O O O O O O Si Si O O O Si Si Si O O Si O O O Si O O O Si O O O O Hf O O O O Hf O O O O Hf O O O O O O Hf O Hf O O Hf O O O O Hf Hf Hf Hf Hf O Hf Hf Hf Hf O Hf Hf Hf O Hf O O O O Hf O Hf O O O O O O O O O O Hf O O Hf O Hf O O O O O In O In O O Nb O Nb O O O O O O Nb O O O In Nb O O In Nb O In O In O Nb O O O", "tags": "001001101000110110010000100110111011001001111000011011011100100101110101111211211112112222121222212212221121211121221122111221112212122211222112111111111111111111111111111111111111", "positions_angstrom": [[9.808, 4.388, 6.138], [6.827, 3.411, 7.932], [9.849, 6.14, 11.914], [0.954, 9.727, 6.585], [6.502, 7.398, 5.589], [4.901, 6.699, 10.006], [2.976, 4.49, 9.297], [2.878, 5.903, 8.494], [8.738, 7.505, 9.913], [0.759, 0.532, 5.599], [5.803, 4.938, 6.141], [9.678, 7.114, 7.593], [5.316, 5.54, 12.397], [4.46, 0.878, 11.669], [9.866, 4.404, 7.752], [3.03, 8.335, 9.385], [9.777, 1.517, 11.742], [4.779, 7.23, 7.426], [6.358, 0.833, 6.573], [8.741, 0.362, 11.272], [8.28, 4.0, 5.743], [10.03, 7.358, 6.03], [0.396, 3.266, 5.645], [7.738, 0.859, 7.472], [6.35, 4.458, 10.291], [0.888, 8.255, 5.904], [6.811, 3.658, 6.335], [10.164, 7.002, 10.585], [2.421, 9.886, 11.421], [4.859, 0.7, 7.289], [0.095, 4.484, 9.168], [3.174, 7.299, 11.828], [5.894, 2.915, 12.359], [3.263, 0.778, 7.724], [5.829, 3.402, 9.181], [3.281, 4.823, 10.87], [3.914, 7.117, 8.769], [10.159, 9.804, 7.607], [5.889, 1.57, 11.434], [6.037, 6.415, 6.784], [4.265, 3.652, 8.75], [9.207, 4.345, 14.923], [5.955, 1.949, 9.861], [1.55, 3.741, 9.139], [4.175, 6.102, 11.346], [0.844, 1.93, 6.45], [7.196, 6.24, 7.943], [6.655, 10.052, 5.592], [10.175, 5.834, 5.463], [1.958, 1.947, 11.498], [0.422, 6.012, 9.563], [2.39, 1.992, 7.013], [0.76, 8.134, 10.879], [3.006, 0.813, 10.958], [7.415, 8.677, 5.986], [9.228, 9.593, 12.182], [9.58, 3.984, 10.334], [3.154, 0.92, 9.342], [9.21, 0.554, 8.119], [8.287, 7.394, 8.361], [0.628, 2.162, 12.406], [6.299, 2.237, 5.728], [8.869, 8.301, 5.342], [2.36, 8.376, 10.886], [10.222, 1.77, 7.65], [7.958, 4.476, 12.377], [7.203, 0.664, 11.695], [6.422, 4.384, 11.912], [7.6, 8.695, 7.629], [8.942, 0.266, 9.68], [2.43, 9.941, 7.253], [9.5, 4.557, 11.883], [4.353, 3.311, 20.07], [7.105, 3.514, 20.214], [5.552, 5.807, 21.74], [5.542, 9.44, 25.542], [5.615, 5.001, 19.701], [2.042, 8.39, 21.828], [2.044, 9.443, 25.544], [9.035, 5.888, 21.912], [0.182, 5.863, 19.944], [7.428, 2.467, 18.207], [2.543, 4.603, 14.41], [3.789, 7.037, 23.54], [8.905, 8.397, 21.451], [7.458, 6.168, 19.858], [3.787, 3.04, 25.116], [9.04, 7.001, 25.501], [0.29, 9.762, 23.731], [2.04, 4.188, 25.553], [0.507, 0.757, 19.774], [5.538, 1.747, 25.487], [8.42, 4.364, 18.074], [2.041, 10.877, 24.01], [0.283, 1.792, 23.531], [5.542, 10.878, 24.014], [3.786, 1.787, 23.53], [8.97, 8.84, 17.917], [9.042, 10.881, 24.017], [9.042, 9.445, 25.548], [6.902, 8.876, 19.661], [3.792, 9.76, 23.725], [7.291, 1.791, 23.534], [3.792, 8.294, 25.12], [0.26, 2.037, 21.42], [7.495, 1.896, 21.447], [0.288, 3.039, 25.121], [1.878, 4.662, 19.984], [5.535, 4.188, 25.544], [0.198, 7.263, 21.439], [7.119, 7.464, 21.476], [8.987, 4.676, 20.208], [7.293, 8.294, 25.121], [5.385, 8.4, 21.718], [5.539, 5.628, 24.02], [2.039, 5.629, 24.026], [3.769, 7.244, 21.46], [0.083, 3.335, 19.658], [0.291, 8.296, 25.126], [9.039, 1.749, 25.491], [3.675, 5.873, 19.851], [2.017, 0.615, 21.888], [4.472, 8.959, 17.314], [9.041, 5.631, 24.027], [7.294, 7.04, 23.539], [1.994, 9.715, 20.342], [9.123, 0.65, 21.898], [5.743, 1.298, 18.331], [7.291, 4.514, 23.734], [7.295, 9.762, 23.728], [1.99, 5.836, 21.806], [2.041, 7.0, 25.497], [5.587, 1.114, 21.771], [2.037, 1.746, 25.482], [0.29, 4.515, 23.739], [5.544, 6.998, 25.491], [3.493, 7.059, 17.951], [7.973, 1.076, 19.678], [3.786, 4.511, 23.728], [7.289, 3.042, 25.121], [9.038, 4.19, 25.553], [3.708, 1.888, 21.358], [9.113, 3.22, 21.69], [0.287, 7.042, 23.543], [3.692, 3.707, 16.583], [1.259, 0.429, 17.142], [8.795, 0.607, 14.663], [9.478, 2.364, 15.531], [0.154, 3.694, 12.652], [9.051, 9.784, 19.813], [3.741, 1.115, 16.796], [3.541, 0.618, 19.774], [0.683, 1.886, 18.09], [-0.101, 8.841, 14.911], [10.089, 10.192, 13.821], [0.53, 6.156, 15.913], [2.01, 3.134, 21.418], [2.792, 9.66, 14.786], [0.758, 3.193, 16.486], [3.441, 6.365, 16.091], [5.481, 6.516, 18.225], [1.784, 4.883, 16.11], [6.436, 5.119, 15.0], [5.755, 3.801, 18.006], [8.342, 6.631, 16.532], [4.483, 4.941, 15.019], [7.914, 4.822, 16.108], [0.772, 1.316, 13.796], [1.905, 8.384, 17.39], [5.185, 9.904, 19.154], [2.93, 9.896, 16.488], [2.322, 2.826, 18.656], [7.32, 7.523, 18.083], [9.36, 1.706, 17.605], [-0.098, 7.886, 16.825], [2.068, 5.452, 18.033], [4.179, 2.542, 17.967], [0.399, 8.633, 19.904], [7.48, 2.8, 16.204], [3.528, 8.458, 19.723]]}, "run_times": ["melt and quench of 2 cells with the learned potential PET-MAD, 64 runs (180 atoms): 2,372 to 5,645 s each on 4 vCPUs (AMD EPYC, Intel Xeon).", "r²SCAN relaxation, 128 runs (180 atoms): 135 to 1,018 s each on 16 vCPUs (AMD EPYC, Intel Xeon).", "HSE06 single point, 4 runs (180 atoms): 771 to 895 s each on 16 vCPUs (AMD EPYC)."]}